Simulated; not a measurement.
{"formula": "NiFeO(PO4)", "space_group": "Pnma", "property": "lattice thermal conductivity", "of": {"temperature_K": 600}, "method": {"name": "the phonons' Boltzmann equation with three-phonon, four-phonon and isotope scattering but none by spins, and wave-like tunnelling between branches, on forces from r²SCAN+U", "program": "The DFT code, phono3py 4.13 and FourPhonon 1.3, with our own scripts for the force constants", "known_error": "In our test of r²SCAN near 300 K on 7 crystals with such strongly damped phonons, it was typically a factor of 1.4 from the measured value, and mostly too low. None of those was a metal or a magnet, or held hydrogen."}, "notes": ["The conductivity is a mean over directions, for the perfect lattice as it is at 0 K, whether or not that survives to this temperature.", "The force constants were fitted to the forces in 46 randomly displaced supercells, with Born charges found by perturbation theory with PBEsol+U, on the crystal as relaxed in that, with a U of 3.5 eV on Fe and 6.2 eV on Ni.", "The forces are those of the antiferromagnetic state that was calculated, at 0 K. Heat that the spins carry is left out, and so is their scattering of phonons. That scattering would lower the lattice's part, above all where the spins are disordered. In our test at 300 K, MnF₂, MnO and MnTe, and NiO and Fe₂O₃ with a U, came out at 0.7 to 1.4 times their measured conductivities, but Cr₂O₃ at 3.4 times.", "The strongest bonds set the cubic forces' share, which says little of a loosely held atom.", "The carriers' medians are weighted by the heat that each mode carries, and that of the free path needn't be the product of the other two. These medians follow whichever modes still carry the heat, so more scattering can raise them.", "Branches are counted from the lowest at each wavevector.", "The phonons' mesh has 175 wavevectors, and a listed mode's share of the heat is that of all its equivalent wavevectors together. The modes nearest Γ also stand for the longer waves that the mesh misses, so their shares, and those of the lowest frequencies, depend on the mesh. The four-phonon rates are sampled at random, so the lifetime and share of a mode that is scattered mostly that way can be far off.", "Tunnelling between branches is in the conductivity, and is left out of the shares of the heat and of the medians.", "The grains' walls are taken to scatter every phonon. The values by axis within one grain have the bulk crystal's tunnelling.", "An element's sites are numbered in the order in which the structure lists them.", "The heat capacity and the diffusivity too are the vibrations' alone.", "Wavevectors q are in the reciprocal axes of the conventional cell.", "The remaining notes are on the crystal's structure and ground state.", "In our tests on oxides, the gap in r²SCAN with a U missed measured ones by 0.5 eV on average, and was about as often too wide as too narrow.", "r²SCAN+U can choose the wrong magnetic order, or give one to a crystal that really has none."], "caution": "Some of these results are doubtful; see the notes after them.", "values": {"conductivity_W_per_m_K": 2.6, "conductivity_by_axis_W_per_m_K": {"a": 2.2, "b": 3.3, "c": 2.4}, "isotopically_pure_conductivity_W_per_m_K": 2.6, "conductivity_in_100_nm_grains_W_per_m_K": 2.3, "conductivity_by_axis_within_one_100_nm_grain_W_per_m_K": {"a": 1.9, "b": 2.8, "c": 2.1}, "frequency_below_which_heat_is_carried_in_100_nm_grains_cm-1": {"50%": 79, "90%": 287}, "percent_of_heat_by_the_lowest_three_branches_in_100_nm_grains": 68, "lattice_thermal_diffusivity_mm2_per_s": 0.78, "isochoric_heat_capacity_MJ_per_m3_K": 3.38, "heat_carriers": {"median_free_path_nm": 15, "median_speed_km_per_s": 3.4, "median_lifetime_ps": 3.8, "percent_of_heat_capacity_that_carries_half_the_heat": 0.49}, "frequency_below_which_heat_is_carried_cm-1": {"50%": 67, "90%": 232}, "percent_of_heat_by_frequency_cm-1": {"0 to 50": 27, "50 to 100": 48, "100 to 150": 8, "150 to 200": 4, "200 to 250": 4, "250 to 300": 2, "300 to 350": 1, "350 to 400": 1, "over 400": 5}, "percent_of_heat_by_branch": {"1": 25, "2": 27, "3": 22, "4": 3, "5": 1, "6": 1, "7 to 96": 22}, "modes_that_carry_the_most_heat": [{"branch": 3, "at": "q = (0, 1/7, 0)", "equivalent_wavevectors": 2, "frequency_cm-1": 63, "speed_km_per_s": 8.1, "lifetime_ps": 7.0, "percent_of_heat": 4.9}, {"branch": 3, "at": "q = (0, 1/7, 1/5)", "equivalent_wavevectors": 4, "frequency_cm-1": 87, "speed_km_per_s": 6.9, "lifetime_ps": 4.0, "percent_of_heat": 4.3}, {"branch": 2, "at": "q = (0, 1/7, 0)", "equivalent_wavevectors": 2, "frequency_cm-1": 32, "speed_km_per_s": 4.2, "lifetime_ps": 21, "percent_of_heat": 4.2}, {"branch": 2, "at": "q = (0, 0, 1/5)", "equivalent_wavevectors": 2, "frequency_cm-1": 38, "speed_km_per_s": 4.1, "lifetime_ps": 14, "percent_of_heat": 3.5}, {"branch": 1, "at": "q = (0, 1/7, 0)", "equivalent_wavevectors": 2, "frequency_cm-1": 28, "speed_km_per_s": 3.7, "lifetime_ps": 21, "percent_of_heat": 3.2}, {"branch": 3, "at": "q = (1/5, 0, 0)", "equivalent_wavevectors": 2, "frequency_cm-1": 64, "speed_km_per_s": 6.5, "lifetime_ps": 4.7, "percent_of_heat": 2.9}, {"branch": 3, "at": "q = (0, 0, 1/5)", "equivalent_wavevectors": 2, "frequency_cm-1": 57, "speed_km_per_s": 6.0, "lifetime_ps": 5.3, "percent_of_heat": 2.6}, {"branch": 2, "at": "q = (1/5, 1/7, 1/5)", "equivalent_wavevectors": 8, "frequency_cm-1": 63, "speed_km_per_s": 4.0, "lifetime_ps": 3.8, "percent_of_heat": 2.4}], "heat_capacity_weighted_anharmonic_linewidth_percent_of_frequency": 5.0, "cubic_forces_at_classical_thermal_displacements_percent_of_harmonic": 20, "four_phonon_percent_of_heat_carrying_phonons_scattering": 17, "tunnelling_percent_of_conductivity": 28}, "structure": {"cell": {"a": 7.203, "b": 6.402, "c": 7.507}, "sites": [["Ni", "4a", 0, 0, 0], ["Fe", "4c", 0.1426, 0.25, 0.2924], ["P", "4c", 0.3699, 0.25, 0.8567], ["O", "4c", 0.0421, 0.25, 0.5268], ["O", "4c", 0.1923, 0.25, 0.9725], ["O", "4c", 0.3976, 0.25, 0.3535], ["O", "8d", 0.1327, 0.5568, 0.235]], "relaxed_in": "r²SCAN+U (U = 2.4 eV on Ni and 2.5 eV on Fe)", "starting_structure": "a measured one from the Crystallography Open Database"}, "ground_state": {"method": "r²SCAN+U", "program": "dft", "energy_above_hull_meV_per_atom": 0, "magnetic_order": "antiferromagnetic"}, "notes_on_the_results": {"notes": ["The conductivity would be 20% higher without four-phonon scattering, and unchanged in the relaxation-time approximation.", "Our own correction for the longest sound waves, which phono3py's mesh samples poorly, gives 14% of the conductivity.", "Tunnelling isn't calculated again for the mean values without four-phonon scattering, with one isotope of each element and in grains, but is held at 0.73 W/(m K).", "By the fitted force constants, the lowest optical mode at Γ is 95 cm⁻¹, moving the atoms mostly along c, with 46% of its kinetic energy on Fe, 26% on O (13% on O4 and 10% on O1), 15% on Ni and 12% on P; and the lowest mode of the waves that double the cell, at q = (1/2, 0, 0), is 68 cm⁻¹, moving the atoms mostly along c, with 36% of its kinetic energy on Fe, 34% on O (16% on O4), 15% on P and 15% on Ni.", "At 600 K its phonons are strongly damped. Heat then also shifts their frequencies, which is left out, and can change the value by a third or more.", "A separate calculation of its harmonic spectrum, by frozen waves, found no imaginary mode at its own wavevectors."]}, "run_times": {"this_property": ["Drawing of randomly displaced supercells: 3 s on 4 vCPUs (Intel Xeon).", "r²SCAN+U single point, 50 runs (spin-polarised): from 23 s (96 atoms, 4 k-points) to 3.5 min (160 atoms, 4 k-points) on 16 vCPUs, summing to 57 min.", "PBEsol+U single point (32 atoms, 36 k-points, spin-polarised): 28 s on 4 vCPUs (AMD EPYC).", "PBEsol+U single point (32 atoms, 120 k-points, spin-polarised): 27 s on 16 vCPUs (AMD EPYC).", "PBEsol+U relaxation (32 atoms, 36 k-points, spin-polarised, 6 steps): 21 s on 16 vCPUs (AMD EPYC).", "PBEsol+U single point with band energies, 5 runs (32 atoms, 120 k-points, spin-polarised): from 25 s (bands at 6 k-points) to 36 s (bands at 77 k-points) on 16 vCPUs (AMD EPYC), summing to 2.5 min.", "PBEsol+U DFPT permittivity and Born charges with their ground state (32 atoms, 48 k-points, 192-point k-mesh for the field's response in a reduced basis, spin-polarised): 11 min on 16 vCPUs (AMD EPYC).", "phono3py and FourPhonon, phonon Boltzmann transport with three-phonon scattering and randomly sampled four-phonon processes, after a fit of force constants to given forces (32 atoms, 175 three-phonon q-points): 7.3 min on 16 vCPUs (AMD EPYC).", "Together these used 21 vCPU-hours."]}}